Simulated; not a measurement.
{"fragment": "cyclo[CH(CH2CH3)CH2CH2CH2CH2]", "formula": "C7H14", "face": "Ir(211)", "about": "Part of a network of reactions for the thermal atomic layer deposition of Ir on itself. The slab was cut from the crystal at rev-vdW-DF2's lattice (a = 3.859 Å), and is 8.5 Å thick, with its lowest 50% of atoms held. It has (111) terraces three atoms wide, between (100) steps. In rev-vdW-DF2's tests of this slab with Cl, CO and an adatom, a finer k-mesh than the energies' moved an energy of adsorption by up to 0.008 eV (0.4%), a wider cell (where the site was the same) by 0.009 eV (0.5%), and more held layers by 0.02 eV (1.2%), where the percentages are of those energies' mean size.", "method": "Plane-wave PAW DFT. rev-vdW-DF2 made the structures and vibrations, from starts that learned potentials proposed, and r²SCAN+rVV10, optB88-vdW and RPBE are single points on those structures. optB88-vdW is close kin to rev-vdW-DF2, so their agreement shows little, and RPBE has no dispersion, so it binds large fragments too weakly. A star marks what is adsorbed. Each fragment is alone in its cell on a clean face, where a film that grows is crowded and rough. Energies are electronic, with no zero-point energy unless they say so. The slab is Ir72, with its lowest 36 atoms held, in a cell of 1.09 nm² by 27.5 Å, with a dipole correction. Its k-mesh is 2×2 shifted for structures and 3×3 shifted for energies, which are extrapolated from a Gaussian smearing of 0.2 eV. Each energy had a search for lower electronic states. rev-vdW-DF2's also tested for a magnet, and the other methods have spin only where it found one. Free molecules and solids were relaxed in rev-vdW-DF2 too, in cells and meshes of their own, and each method has one cutoff for them and the slab. Atoms count as bonded within 1.22 times the sum of their covalent radii plus 0.1 Å, and hollows of different stacking aren't told apart. Wavenumbers are with the slab held still, so by the reduced mass the stretch of a bond to one of its atoms is too low, by up to about half where that atom is much the lighter.", "search": "The learned potential PET-MAD relaxed 112 starts, which were made by docking it at random sites. It then tried 96 changes to the lowest. Another learned potential relaxed 144 more starts. DFT relaxed 5 of the proposed structures.", "known_errors": ["Against 9 binding energies of H, O and small molecules on Ru, Rh and Ir, derived from measurements, the mean absolute error was 0.33 eV (29% of the mean size) in rev-vdW-DF2, 0.49 (43%) in r²SCAN+rVV10, 0.33 (29%) in optB88-vdW and 0.29 (25%) in RPBE. In rev-vdW-DF2, all of them were too strong. RPBE's error is mostly that of NH₃ and two alkanes, which it binds too weakly or not at all. In rev-vdW-DF2, 7 differences between them of over 0.2 eV (0.61 on average) were 25% off, and 100% had the right sign. So rev-vdW-DF2 missed our pass mark (0.2 eV and 25%, with differences under 50% off and 85% right in sign). Trends between faces are barely tested. No measured case had a halogen, a precursor or a large ligand, or was on Mo or a compound.", "A random 75 early fragments were searched again, about three times as hard and from another seed. In rev-vdW-DF2 that found a state over 0.1 eV lower (3% of a mean formation energy) in 6 of them, by at most 0.8 eV. The larger ones among them had had about 50 to 65 starts on PET-MAD, where later ones have 112."], "adsorption_energy_eV": {"reaction": "cyclo[CH(CH2CH3)CH2CH2CH2CH2](g) → cyclo[CH(CH2CH3)CH2CH2CH2CH2]*", "rev-vdW-DF2": -0.99, "r²SCAN+rVV10": -1.25, "optB88-vdW": -1.08, "RPBE": 0.2, "range": "1.45 eV, 165% of their mean size (0.26 eV without RPBE)", "signs": "differ, but only by RPBE's"}, "formation_energy_eV": {"reaction": "7 CH4(g) → cyclo[CH(CH2CH3)CH2CH2CH2CH2]* + 7 H2(g)", "rev-vdW-DF2": 3.64, "r²SCAN+rVV10": 4.02, "optB88-vdW": 3.57, "RPBE": 5.87, "range": "2.30 eV, 54% of their mean size (0.45 eV without RPBE)", "signs": "agree"}, "desorption": {"about": "Whole, by detailed balance with an ideal gas, assuming that every collision sticks with no barrier, on 15 sites a nm². It may react sooner. The adsorbate's atoms vibrate harmonically on a rigid slab, with imaginary modes and those under 50 cm⁻¹ raised to that, which understates the entropy of what is loosely bound.", "°C": [200, 300, 400], "rev-vdW-DF2_zero_point_change_on_adsorbing_eV": -0.12, "free_energy_of_adsorption_at_10_Pa_eV": {"rev-vdW-DF2": [0.2, 0.47, 0.73], "r²SCAN+rVV10": [-0.05, 0.22, 0.48], "optB88-vdW": [0.11, 0.38, 0.64]}, "log10_rate_constant_per_s": {"rev-vdW-DF2": [6.1, 8.0, 9.3], "r²SCAN+rVV10": [3.4, 5.8, 7.4], "optB88-vdW": [5.1, 7.2, 8.6], "range": [2.7, 2.2, 1.9]}, "unbound_at_this_structure_or_too_weakly_bound_for_a_rate_in": ["RPBE"]}, "in_rev-vdW-DF2": {"bonded": "no bond to the slab", "bonds_to_the_slab_Å": "none, and the nearest contact is 1.98 Å", "own_bonds_Å": {"C1–C5": 1.52, "C5–C8": 1.52, "C8–H9": 1.16, "C8–C10": 1.54, "C10–C13": 1.55, "C13–C16": 1.54, "C16–H17": 1.14, "C8–C19": 1.53, "C16–C19": 1.52}, "bader_charge_e": 0.13, "bader_charges_e": {"C1": 0.02, "C5": 0.06, "C8": 0.03, "C10": 0.02, "C13": 0.03, "C16": 0.03, "C19": 0.04}, "work_function_eV": {"clean": 5.53, "with_it": 4.51}, "largest_move_of_a_slab_atom_Å": 0.02, "wavenumbers_cm-1": "35 42 52 85 93 114 123 146 208 221 266 388 432 526 590 732 740 784 832 877 892 910 918 946 970 1014 1019 1073 1078 1112 1142 1145 1172 1193 1222 1227 1246 1258 1280 1305 1310 1315 1324 1359 1414 1417 1422 1427 1440 2282 2429 2582 2899 2905 2923 2943 2951 2964 2976 2980 2991 3004 3028", "poses_and_their_eV_above_it_on_the_structures_mesh": [["no bond to the slab", 0.0], ["no bond to the slab", 0.02], ["H to 1 Ir", 0.06]], "structure_Å": "C1 0.00 0.00 2.97; H2 0.76 0.79 2.87; H3 -0.88 0.41 3.49; H4 -0.33 -0.24 1.92; C5 0.53 -1.25 3.65; H6 -0.27 -2.01 3.72; H7 0.82 -1.01 4.70; C8 1.75 -1.86 2.98; H9 1.43 -2.12 1.90; C10 3.00 -0.96 2.88; H11 2.97 -0.33 1.97; H12 3.02 -0.28 3.74; C13 4.22 -1.91 2.88; H14 4.85 -1.79 1.99; H15 4.87 -1.71 3.75; C16 3.65 -3.33 2.99; H17 3.53 -3.76 1.93; H18 4.30 -4.06 3.50; C19 2.26 -3.17 3.59; H20 2.36 -3.03 4.69; H21 1.59 -4.02 3.42"}, "run_times": ["a search for a fragment's poses with the learned potential PET-MAD (93 atoms): 679 s on 16 vCPUs (AMD EPYC).", "relaxations with a learned potential, and not DFT (93 atoms): 39 s on one shared H100.", "rev-vdW-DF2 relaxation of a slab, 6 runs (72 to 93 atoms): 37 to 1,388 s each on 16 vCPUs (AMD EPYC, Intel Xeon).", "rev-vdW-DF2 single point on a slab, with a search for lower electronic states, 3 runs (72 to 93 atoms): 43 to 1,080 s each on 16 vCPUs (AMD EPYC).", "r²SCAN+rVV10 single point on a slab, with a search for lower electronic states, 2 runs (72 to 93 atoms): 262 to 302 s each on 16 vCPUs (AMD EPYC).", "optB88-vdW single point on a slab, with a search for lower electronic states, 2 runs (72 to 93 atoms): 76 to 263 s each on 16 vCPUs (AMD EPYC, Intel Xeon).", "RPBE single point on a slab, with a search for lower electronic states, 2 runs (72 to 93 atoms): 53 to 68 s each on 16 vCPUs (AMD EPYC).", "rev-vdW-DF2 force constants of an adsorbate by finite differences in the DFT code, 4 runs (93 atoms): 561 to 1,612 s each on 16 vCPUs (AMD EPYC, Intel Xeon)."]}